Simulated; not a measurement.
{"formula": "Zn3Sb4O6F6", "space_group": "I-43m", "property": "Mössbauer parameters", "of": {"nucleus": "121Sb"}, "method": {"name": "r²SCAN", "program": "dft", "known_error": "In our tests its isomer shifts missed 16 measured ones by 0.5 mm/s on average, and its quadrupole couplings missed 83 measured ones of various elements, three of them Sb's, by 10% in the median."}, "notes": ["The parameters are for atoms at rest. The coupling is eQVzz, for a tabulated quadrupole moment Q of −543 mb (Stone, IAEA, INDC(NDS)-0833, 2021).", "The isomer shift is against InSb, from the density at the nucleus by a straight line that is fitted to measured shifts. In our tests that line put InSb itself at +0.47 mm/s, and not at zero. How well it ranks similar crystals hasn't been tested.", "Spin–orbit coupling is left out, which can move the gradients at and beside Sb. In our tests it moved some heavy elements' by next to nothing, and Bi's in Bi₂Se₃ by over half.", "The remaining notes are on the crystal's structure and ground state.", "The gap in r²SCAN is typically 20 to 30% too narrow, by our tests."], "structure": {"cell": {"a": 8.166}, "sites": [["Zn", "6b", 0, 0.5, 0.5], ["Sb", "8c", 0.1608, 0.1608, 0.1608], ["O", "12e", 0.2498, 0, 0], ["F", "12d", 0.25, 0.5, 0]], "relaxed_in": "r²SCAN", "starting_structure": "a measured one from the Crystallography Open Database"}, "values": {"sites": {"Sb": {"isomer_shift_mm_per_s": -4.64, "quadrupole_coupling_mm_per_s": 16.93, "Vzz_1e21_V_per_m2": -38.6, "asymmetry": 0, "Vzz_axis": "along ⟨111⟩"}}}, "ground_state": {"method": "r²SCAN", "program": "dft", "energy_above_hull_meV_per_atom": 0, "magnetic_order": "none"}, "notes_on_the_results": {"notes": ["By Löwdin's projections, Sb's valence shell holds 1.72 s and 1.80 p electrons, of which the p orbital along the axis of Vzz holds 0.83 electrons, and the two across it 0.48 each on average. These counts move charge from anions to cations, so they compare only between sites with like neighbours, and to about 0.03 electron. They can explain a change of tens of percent in a gradient, but no smaller one. In a few test crystals an s electron was worth about −19 mm/s of shift, and a p electron +1."]}, "run_times": {"this_property": ["r²SCAN single point with electric field gradients (19 atoms, 6×6×6 k-mesh): 10 s on 4 vCPUs (AMD EPYC).", "r²SCAN single point (19 atoms, 6×6×6 k-mesh): 15 s on 4 vCPUs (AMD EPYC).", "Together these used 1.7 vCPU-minutes."]}}